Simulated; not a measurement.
{"formula": "CuHg2AlS4", "space_group": "I-4", "property": "point defect", "of": {"defect": "Al on Cu's site"}, "method": {"name": "HSE06 supercell at one k-point, with the atoms held where r²SCAN left them after a search in PBEsol, and corrected for its size", "program": "VASP 6.6.1, with our DFT code for the band gap and the permittivities, and pydefect 0.10.1 for the correction"}, "notes": ["Only the nearest neighbours are listed, so longer bonds may be left out.", "A shallow level's depth isn't the hybrid's own, since the model takes its mass and permittivity from the study in r²SCAN.", "The remaining notes are on the crystal's structure and ground state.", "r²SCAN puts Cu's and Ag's filled d levels too high, so such a compound's gap is typically 0.6 to 1.1 eV too narrow, and can close."], "caution": "Some of these results are doubtful; see the notes after them.", "values": {"host_band_gap_eV": 1.33, "stable_charges": [2, 1, 0], "further_charges_may_be_stable": true, "transition_levels": [{"charges": "+2/+1", "above_valence_band_eV": 1.3, "below_conduction_band_eV": 0.03, "kind": "shallow donor"}, {"charges": "+1/0", "above_valence_band_eV": 1.33, "below_conduction_band_eV": 0.0, "kind": "shallow donor"}]}, "structure": {"cell": {"a": 5.648, "c": 10.938}, "sites": [["Cu", "2a", 0, 0, 0], ["Hg", "2b", 0, 0, 0.5], ["Hg", "2c", 0, 0.5, 0.25], ["Al", "2d", 0, 0.5, 0.75], ["S", "8g", 0.2057, 0.2531, 0.8745]], "relaxed_in": "r²SCAN", "starting_structure": "a calculated one from the Alexandria database"}, "ground_state": {"method": "r²SCAN", "program": "our DFT code", "energy_above_hull_meV_per_atom": 16, "magnetic_order": "none"}, "notes_on_the_results": {"notes": ["Charges from +2 to 0 were calculated, in a supercell of 48 atoms whose images lie 10.5 Å apart. There, at one mean-value k-point, away from Γ, VASP relaxed seven defect structures with PBEsol, and then, with r²SCAN, the best at each charge that the defect held. A relaxation stops, often at its first step in the second functional, once it is predicted to gain under 4 meV more in the first or 8 meV in the second, and that gain is counted. One that runs out of steps may have up to 50 meV left. The size correction (after Kumagai and Oba) uses a static permittivity of 14.1 to 19.0 by axis, from our DFT code's perturbation theory with r²SCAN. That functional gives this crystal a direct gap of only 0.50 eV, so the permittivity is a rough one, from a coarse k-mesh that avoids the points of high symmetry.", "VASP then ran HSE06 on two of the defect's structures and on the perfect cell, with the atoms held. Those are the states that were stable in r²SCAN or might become so, and the hybrid hasn't tested any other charge. The valence-band top is the perfect cell's highest level, moved by r²SCAN's step from its k-point to the true top, and the gap of 1.3 eV is HSE06's by our DFT code. These values leave out spin–orbit coupling, which narrows the ground state's gap by 0.03 eV.", "As the Fermi level rises through the gap, the defect's charge goes from +2 to +1, then 0. (+2/+1) is shallow: no deeper state of its electron was found, and a hydrogen-like model with a calculated band mass of 0.14 free-electron masses binds it by roughly 0.031 eV. (+1/0) is shallow: no deeper state of its electron was found, and a hydrogen-like model with a calculated band mass of 0.14 free-electron masses binds it by under 0.01 eV. No negative state was found to be stable in the gap.", "Counting from the valence-band top, the study from r²SCAN's energies, in the same gap, has (+2/+1) shallow, about 0.031 eV from the conduction-band bottom by a hydrogen-like model; (+1/0) shallow, under 0.01 eV from the conduction-band bottom by a hydrogen-like model.", "At a charge of +2, it has 4 S at 2.26 Å, where Cu had 4 S at 2.30 Å.", "In HSE06 some of the charge is in a band at a charge of +1, so that state is left out.", "No run was made at a negative charge, since the search stops where PBEsol shows no level of the defect's own for more electrons, so such a state isn't ruled out.", "These further numbers aren't settled. A state at a charge of +1 isn't counted, since some of the charge is in a band. If it is counted, then by HSE06's own states, at +2 and +1, (+2/+1) lies 0.60 eV inside the conduction band. The energy of so spread an electron depends on the cell. At its one k-point, the perfect crystal's lowest empty level lies 1.00 eV above the conduction-band bottom, and the electron gains up to 0.12 eV by exchange with itself."], "on_the_method": {"known_error": "This sort of defect wasn't checked systematically, but donors' levels deeper than 0.1 eV were 0.3 eV from measured ones on average, and anion vacancies' 0.5 eV."}}, "run_times": {"this_property": ["Our DFT code, r²SCAN single point (8 atoms, 4×4×4 k-mesh): 11 s on 4 vCPUs (Intel Xeon Platinum 8259CL).", "Our DFT code, HSE06 single point with band energies (8 atoms, 5×5×5 k-mesh, bands at 1 k-point): 36 s on 16 vCPUs (AMD EPYC).", "Our DFT code, r²SCAN single point with band energies (8 atoms, 5×5×5 k-mesh, bands at 4 k-points): 7 s on 4 vCPUs (Intel Xeon).", "Our DFT code, r²SCAN DFPT permittivity and Born charges with their ground state (8 atoms, 4×4×4 k-mesh): 10 min on 4 vCPUs (Intel Xeon Platinum 8259CL).", "Our DFT code, r²SCAN DFPT Γ-point phonons with their ground state (8 atoms, 4×4×4 k-mesh): 30 min on 4 vCPUs (Intel Xeon Platinum 8259CL).", "pydefect, finite-size charge corrections, 7 runs: 2 to 5 s each on 4 vCPUs (Intel Xeon), summing to 25 s.", "Its runs, timed or not, include those on the perfect crystal, and the semilocal search for the defect's structures."]}}